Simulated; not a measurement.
{"formula": "BaSrPtGa", "space_group": "R3m", "property": "relaxed structure and formation energy", "method": {"name": "r²SCAN+rVV10", "program": "our DFT code", "known_error": "On layered crystals in our tests, it missed measured formation enthalpies by 0.08 eV per atom and volumes by 1.9% on average. Its competing phases and elements may have used any of our builds. Put on one zero, their energies agreed within 0.13 meV per atom in nine of ten, but about one magnetic run in fifty ended in another state."}, "notes": ["A learned potential took the relaxation's first steps, and DFT finished it. No distortion of lower symmetry was looked for, except any that an order of spins or orbitals brings, so the crystal may be unstable against one.", "The values with spin–orbit coupling rest on a further run, with no atom moved and the spins started along c. All the others leave it out. In our tests on six compounds, our DFT code and VASP differed by 0.01 eV per atom on average in the coupling's effect on the formation energy.", "The hull is built from a list of measured and predicted phases of these elements, in the same method. Most of those were relaxed by a learned potential and then loosely by DFT, which in a few left the potential's cell as it was.", "In our tests the cohesive energies of 22 transition metals missed by 0.4 eV per atom on average, and a compound carries its elements' errors in proportion.", "The states at the Fermi level are averaged over about 0.1 eV.", "Our list of phases has no other structure of this formula, so none was compared."], "caution": "Some of these results are doubtful; see the notes after them.", "values": {"formation_energy_eV_per_atom": -0.685, "energy_above_hull_meV_per_atom": 37, "cohesive_energy_eV_per_atom": 4.02, "band_gap_eV": 0.0, "states_at_fermi_level_per_eV_per_atom": 1.05, "unenhanced_sommerfeld_coefficient_mJ_per_K2_per_mol_of_atoms": 2.47, "density_g_per_cm3": 5.72, "volume_Å3_per_atom": 35.56, "magnetic_order": "ferromagnetic", "kind_of_order_is_decided_in_this_method": false, "net_moment_μB_per_formula_unit": 0.18, "formation_energy_with_spin_orbit_eV_per_atom": -0.671, "band_gap_with_spin_orbit_eV": 0.0, "states_at_fermi_level_with_spin_orbit_per_eV_per_atom": 1.0, "dimensions_of_bonding": 2, "is_polar": true, "nearest_neighbours_Å": {"Pt–Ga": 2.56, "Sr–Ga": 3.23, "Ba–Pt": 3.35}, "neighbours": {"Ba": "3 Pt at 3.35 Å and 3 Ga at 3.36 Å", "Sr": "3 Ga at 3.23 Å and 3 Pt at 3.24 Å", "Pt": "3 Ga at 2.56 Å, 3 Sr at 3.24 Å and 3 Ba at 3.35 Å", "Ga": "3 Pt at 2.56 Å, 3 Sr at 3.23 Å and 3 Ba at 3.36 Å"}, "lowest_mixture_of_other_formulas": [{"formula": "Sr3Pt2Ga2", "space_group": "Pbcm", "share_of_atoms": 0.583, "formation_energy_eV_per_atom": -0.81, "structure_is_by_analogy": true}, {"formula": "Ba2Pt", "space_group": "R-3m", "share_of_atoms": 0.25, "formation_energy_eV_per_atom": -0.668, "structure_is_from": "Alexandria"}, {"formula": "BaGa", "space_group": "P-1", "share_of_atoms": 0.167, "formation_energy_eV_per_atom": -0.496, "structure_is_by_analogy": true}], "energy_above_that_mixture_meV_per_atom": 37}, "structure": {"cell": {"a": 4.434, "c": 25.066}, "sites": [["Ba", "3a", 0, 0, 0], ["Sr", "3a", 0, 0, 0.1655], ["Pt", "3a", 0, 0, 0.4195], ["Ga", "3a", 0, 0, 0.7534]], "relaxed_in": "r²SCAN+rVV10", "before_relaxation": {"source": "a calculated one from the Alexandria database", "space_group": "R3m", "cell": {"a": 4.491, "c": 24.94}, "sites": [["Ba", "3a", 0, 0, 0], ["Sr", "3a", 0, 0, 0.1676], ["Pt", "3a", 0, 0, 0.4218], ["Ga", "3a", 0, 0, 0.7546]]}}, "notes_on_the_results": {"notes": ["The strongest bonds, judged by their lengths, form layers, and the shortest contact between those is Ba–Sr at 4.92 Å.", "The formation energy is relative to bcc Ba, fcc Sr (ferromagnetic in r²SCAN+rVV10, unlike the real metal; the moments lower that metal by about 8 meV per Sr atom), fcc Pt and α-Ga.", "The magnetic order is undecided, since no order with opposed spins was tried. DFT often gives a metal weak moments that the real one lacks, so this one's may not be real."]}, "run_times": {"relaxation_and_ground_state": ["The learned potential PET-MAD, first guess at the structure, which DFT may not use (4 atoms): 12 s on 4 vCPUs (AMD EPYC).", "Our DFT code, r²SCAN+rVV10 single point, 4 runs (4 atoms): from 10 s (256 k-points, light settings) to 18 s (256 k-points, spin-polarised, light settings) on 4 vCPUs (AMD EPYC), summing to 62 s.", "Our DFT code, r²SCAN+rVV10 relaxation, 3 runs (4 atoms, spin-polarised): from 19 s (338 k-points, 5 steps) to 55 s (1,728 k-points, 4 steps) on 16 vCPUs (AMD EPYC), summing to 95 s.", "Our DFT code, r²SCAN+rVV10 single point with band energies (4 atoms, 1,728 k-points, bands at 180 k-points, spin-polarised): 45 s on 16 vCPUs (AMD EPYC).", "Our DFT code, r²SCAN+rVV10 single point with density of states (4 atoms, 1,323 k-points, spin-polarised): 29 s on 16 vCPUs (AMD EPYC).", "Our DFT code, r²SCAN+rVV10+SOC single point with density of states (4 atoms, 1,323 k-points): 99 s on 16 vCPUs (AMD EPYC).", "Together these used 76 vCPU-minutes."]}}